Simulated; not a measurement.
{"formula": "Zr2Mn2Si2C", "space_group": "C2/m", "property": "relaxed structure and formation energy", "method": {"name": "r²SCAN", "program": "dft", "known_error": "On magnetic metals in our tests, it missed measured formation enthalpies by 0.08 eV per atom and volumes by 2% on average. Its competing phases and elements may have used any of our builds. Put on one zero, their energies agreed within 0.13 meV per atom in nine of ten, but about one magnetic run in fifty ended in another state."}, "notes": ["A learned potential took the relaxation's first steps, and DFT finished it. No distortion of lower symmetry was looked for, except any that an order of spins or orbitals brings, so the crystal may be unstable against one.", "The hull is built from a list of measured and predicted phases of these elements, in the same method. Most of those were relaxed by a learned potential and then loosely by DFT, which in a few left the potential's cell as it was.", "In our tests the cohesive energies of 22 transition metals missed by 0.4 eV per atom on average, and a compound carries its elements' errors in proportion.", "The states at the Fermi level are averaged over about 0.1 eV.", "Our list of phases has no other structure of this formula, so none was compared.", "r²SCAN can give a metal moments that are too large, or that the real one lacks, and can choose the wrong order."], "values": {"formation_energy_eV_per_atom": -0.664, "energy_above_hull_meV_per_atom": 65, "cohesive_energy_eV_per_atom": 5.63, "band_gap_eV": 0.0, "states_at_fermi_level_per_eV_per_atom": 0.44, "unenhanced_sommerfeld_coefficient_mJ_per_K2_per_mol_of_atoms": 1.04, "density_g_per_cm3": 6.06, "volume_Å3_per_atom": 14.11, "magnetic_order": "antiferromagnetic", "kind_of_order_is_decided_in_this_method": true, "net_moment_μB_per_formula_unit": 0.0, "dimensions_of_bonding": 3, "is_polar": false, "nearest_neighbours_Å": {"Mn–C": 1.83, "Mn–Si": 2.3, "Zr–C": 2.42}, "neighbours": {"Zr": "2 C at 2.42 Å (97° apart), 5 Si (2 at 2.80, 1 at 2.86 and 2 at 2.90 Å), 6 Mn at 3.03 to 3.28 Å and 6 Zr (1 at 3.20 and 5 at 3.62 to 3.67 Å)", "Mn": "1 C at 1.83 Å, 3 Si (2 at 2.30 and 1 at 2.42 Å), 2 Mn at 2.60 Å and 6 Zr at 3.03 to 3.28 Å", "Si": "3 Mn (2 at 2.30 and 1 at 2.42 Å), 1 Si at 2.43 Å and 5 Zr (2 at 2.80, 1 at 2.86 and 2 at 2.90 Å)", "C": "2 Mn at 1.83 Å (180° apart) and 4 Zr at 2.42 Å [CMn₂Zr₄ octahedron, angles 83 to 97°]"}, "lowest_mixture_of_other_formulas": [{"formula": "ZrMn2Si2", "space_group": "I4/mmm", "share_of_atoms": 0.714, "formation_energy_eV_per_atom": -0.619, "structure_is_by_analogy": true}, {"formula": "ZrC", "space_group": "Fm-3m", "share_of_atoms": 0.286, "formation_energy_eV_per_atom": -1.003, "structure_is_from": "the Materials Project"}], "energy_above_that_mixture_meV_per_atom": 65}, "structure": {"cell": {"a": 10.228, "b": 3.633, "c": 6.529, "beta": 125.47}, "sites": [["Zr", "4i", 0.435, 0, 0.7099], ["Mn", "4i", 0.2068, 0, 0.0924], ["Si", "4i", 0.1417, 0, 0.672], ["C", "2a", 0, 0, 0]], "relaxed_in": "r²SCAN", "before_relaxation": {"source": "a calculated one from the Alexandria database", "space_group": "C2/m", "cell": {"a": 10.216, "b": 3.677, "c": 6.514, "beta": 126.25}, "sites": [["Zr", "4i", 0.4345, 0, 0.706], ["Mn", "4i", 0.2061, 0, 0.0923], ["Si", "4i", 0.1459, 0, 0.6794], ["C", "2a", 0, 0, 0]]}}, "notes_on_the_results": {"notes": ["The formation energy is relative to ω-Zr (lower in r²SCAN than its usual form), antiferromagnetic δ-Mn (lower in r²SCAN than its usual form), diamond Si and graphite."]}, "run_times": {"relaxation_and_ground_state": ["The learned potential PET-OMat, first guess at the structure, which DFT may not use (7 atoms): 8 s on 4 vCPUs (AMD EPYC).", "r²SCAN single point, 7 runs (7 atoms): from 10 s (360 k-points, light settings) to 23 s (288 k-points, spin-polarised, light settings) on 4 vCPUs (AMD EPYC), summing to 2.0 min.", "r²SCAN single point, 17 runs (spin-polarised): from 10 s (14 atoms, 180 k-points, light settings) to 29 s (14 atoms, 576 k-points) on 16 vCPUs, summing to 4.5 min.", "r²SCAN relaxation, 5 runs (spin-polarised): from 16 s (14 atoms, 200 k-points, 6 steps) to 22 s (14 atoms, 168 k-points, 7 steps) on 16 vCPUs (AMD EPYC), summing to 99 s.", "r²SCAN single point with band energies (14 atoms, 576 k-points, bands at 327 k-points, spin-polarised): 33 s on 16 vCPUs (AMD EPYC).", "Together these used 1.9 vCPU-hours."]}}